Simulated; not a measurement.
{"formula": "Tl2Zr3OF12", "space_group": "R-3m", "property": "surface energy and band edges", "of": {"face": "(0 0 0 1)", "terminations": ["Tl, with Tl at 0.83 Å and 3 F at 1.18 Å beneath it as cut", "Tl, with 3 F at 0.35 Å beneath it as cut"]}, "method": {"name": "r²SCAN on a slab", "program": "dft"}, "notes": ["The cut breaks 23.1 Tl–F (2.79 to 3.20 Å) bonds per nm², for the two new faces together.", "The slab's two sides differ, so its energy and stress are their means, and any pair of numbers is in the order of the terminations.", "The slab is bare and stoichiometric. A learned potential (PET-OMat) chose its cut.", "The values leave out spin–orbit coupling.", "The remaining notes are on the crystal's structure and ground state.", "The gap of a halide in r²SCAN is typically 25 to 35% too narrow, by our tests."], "caution": "Some of these results are doubtful; see the notes after them.", "values": {"mean_surface_energy_J_per_m2": null, "ionisation_energy_eV": null, "electron_affinity_eV": null}, "structure": {"cell": {"a": 7.742, "c": 29.855}, "sites": [["Tl", "3a", 0, 0, 0], ["Tl", "3b", 0, 0, 0.5], ["Tl", "6c", 0, 0, 0.1387], ["Zr", "18h", 0.1511, 0.8489, 0.2729], ["O", "6c", 0, 0, 0.2878], ["F", "18f", 0.3517, 0, 0], ["F", "18h", 0.1118, 0.8882, 0.5947], ["F", "18h", 0.1435, 0.8565, 0.2062], ["F", "18h", 0.1645, 0.8355, 0.9254]], "relaxed_in": "r²SCAN", "starting_structure": "a measured one from the Crystallography Open Database", "slab": {"atoms": 108, "thickness_A": 29.9, "surface_cell": {"a": 7.74, "b": 7.74, "gamma": 120.0}}}, "ground_state": {"method": "r²SCAN", "program": "dft", "energy_above_hull_meV_per_atom": 0, "magnetic_order": "none"}, "notes_on_the_results": {"notes": ["As cut, the slab has an electric field inside, from a polar cut or from charge that passes between its sides, and it wasn't relaxed. Another termination of this face needn't have one. Such a field tilts a slab's levels, and makes its energy depend on its thickness. So its figures are unreliable, and none is given as a value."], "on_the_method": {"known_error": "None applies, since it gives no value."}}, "run_times": {"this_property": ["The learned potential PET-OMat, first guess at the structure, which DFT may not use (36 atoms): 9 s on 4 vCPUs (AMD EPYC).", "The learned potential PET-OMat, screening and relaxations of candidate slabs, 5 runs: from 57 s (at most 128 atoms, 1 face) to 7.8 min (at most 200 atoms, 4 faces) on 16 vCPUs, summing to 21 min.", "r²SCAN relaxation in a fixed cell, 4 runs (6 k-points, cell with vacuum): from 73 s (108 atoms, 7 steps) to 7.0 min (180 atoms, 8 steps) on 16 vCPUs, summing to 12 min.", "r²SCAN single point, 19 runs: from 10 s (72 atoms, 4 k-points, cell with vacuum) to 4.7 min (108 atoms, 49 k-points, cell with vacuum) on 16 vCPUs, summing to 28 min.", "r²SCAN single point, 4 runs (36 atoms): from 21 s (3×3×3 k-mesh) to 69 s (30 k-points) on 4 vCPUs (Intel Xeon), summing to 3.0 min.", "r²SCAN single point with band energies, 2 runs (6 k-points, bands at 14 k-points, cell with vacuum): 2.1 min (108 atoms) and 5.7 min (180 atoms) on 16 vCPUs (Intel Xeon).", "r²SCAN single point with band energies (36 atoms, 16 k-points, bands at 1 k-point): 19 s on 4 vCPUs (Intel Xeon).", "HSE06 single point with band energies (36 atoms, 16 k-points, bands at 1 k-point): 20 s on 16 vCPUs (AMD EPYC).", "HSE06 single point, 2 runs (cell with vacuum): 72 s (72 atoms, 4 k-points) and 2.3 min (108 atoms, 2 k-points) on 16 vCPUs.", "Together these used 20 vCPU-hours.", "These runs were for 6 cuts of its faces together."]}}